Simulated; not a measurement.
{"subject": "Diffusion of Ti along the coincidence interface of Al(111) with N-terminated TiN(111)", "series": ["Solutes and the host's own atoms diffusing along the coincidence interface of Al(111) with N-terminated TiN(111), in which the moving element changes", "Diffusion of Ti along interfaces of Al (fcc), in which the liner or cap changes"], "method": "Plane-wave PAW r²SCAN, at a cutoff of 510 eV, with no spin–orbit coupling, zero-point energy, tunnelling or entropy. The periodic cell has 483 sites and one defect, 17.6 Å from its images. Its size is fixed, as are the atoms at its second interface, 12.8 Å away through the Al and 8.8 Å on the other side. The perfect crystal's cell has 108 sites, and meshes that are about as dense. The perfect crystal's lowest form was also relaxed in r²SCAN in a cell of 256 sites. That changes its lowest energy by -0.12 eV in r²SCAN, and the segregation energies count from there. PBEsol and RPBE take r²SCAN's change. The perfect crystal's barriers are still the smaller cell's. A learned potential proposed the defect's forms and the hops between them, some of several atoms at once, from 4.5 Å into the Al, where heights are negative, to 1.0 Å beyond the interface. The guest wasn't tried on the sites of the TiN or inside that, where it may lie lower. An optimiser of ours then relaxed on r²SCAN's forces the forms that might be lowest, and the forms and saddles of the lowest routes, aiming at 0.03 eV/Å, on 2 k-points and with a Gaussian smearing of 0.25 eV. Those runs had no spin. It passed by those of the host's hops that the potential, corrected by the case's DFT results, put about 0.3 eV or more under their route's top. Hops in which atoms pass from site to site in a ring round the cell were left out. Each relaxed hop was traced from end to end, in steps that move no atom by more than about 1 Å, so a short one may have no points but its ends and its top. No frequencies were calculated. Each energy is a single point on 9 k-points, with a search for lower electronic states, extrapolated from a smearing of 0.15 eV. There the program solves a few k-points and interpolates to the rest, and the search's trials take a coarser mesh. The other methods are such single points on r²SCAN's deciding structures, on 9 k-points, scaled to their own volume of Al: PBEsol (480 eV, lengths × 1.0048) and RPBE (480 eV, lengths × 1.0177). Lengths, charges and moments are r²SCAN's. A route is a chain of hops that carries Ti on without end, at least partly along the named direction, and its migration barrier is its highest point over that defect's lowest form. A guest and its vacancy or extra atom travel together, within about half the cell's width, so routes on which they part are left out. Each activation energy counts from the lowest state in its own cell, so where the interface binds the mover it can have a higher one than the crystal and still carry more. An activation energy adds the cost of forming that defect from the lowest state of Ti in the same cell, with the host's atoms taken from or given to the perfect crystal.", "known_errors": "In random cases without a gap, a second search, twice as hard and on another potential, changed the easiest direction's value by 0.03 eV on average (2% of the mean value), and by over 0.1 eV in 4 of 32, and the other direction's by 0.02 eV on average (1% of the mean value), and by over 0.1 eV in 3 of 32. In tests, mostly of metals' grain boundaries, a new search in a cell of about twice the area changed the easiest direction's value by 0.15 eV on average (8% of the mean value), and by over 0.1 eV in 7 of 12, and the other direction's by 0.13 eV on average (6% of the mean value), and by over 0.1 eV in 3 of 11. One ordered boundary or interface at 0 K isn't a real one, which is more disordered and has many routes. Ti in Al still feels its images in these cells. ", "lab_check": "This sort missed its lab check, of activation energies along wires' interfaces. Differences between liners or caps were off by 0.39 eV, or 128% of their measured size. Real liners and caps are often amorphous, and ours are crystals.", "clean_interface": {"method": "r²SCAN", "surface_cells_of_wire_and_partner": [13, 12], "angle_between_their_shortest_lattice_vectors_deg": 16.1, "wire_strain_percent": 0, "partner_principal_strains_percent": [-1.7, -1.7], "wire_thickness_A": 12.8, "partner_thickness_A": 8.8, "wire_atoms_in_a_full_layer": 13, "wire_atoms_added_at_the_interface": -1, "wires_outer_layers": [{"atoms": 12, "spacing_from_the_partners_first_layer_A": 1.0}], "pairs_across_the_interface": {"Al-N": {"shortest_A": 1.94, "within_2.3_A": {"pairs_per_nm2": 40.1, "mean_A": 1.97}}, "Al-Ti": {"shortest_A": 2.93, "within_3.37_A": {"pairs_per_nm2": 40.1, "mean_A": 2.97}}}, "work_of_separation_J_m2": 4.32, "parted_face": "The faces keep the interface's own arrangement or number of atoms, so they aren't both perfect.", "work_of_adhesion_against_a_perfect_face_J_m2": 3.92, "work_of_parting_one_layer_within_the_wire_J_m2": 2.13, "found_by": "learned potentials' searches over translations and the number of the wire's atoms, with the lowest forms relaxed in r²SCAN. The orientation and termination were chosen, and the interface was kept sharp."}, "doubts": ["This cell has three times the area of our usual one for this interface, in which a defect can join its own image, so other movers' values in that one aren't strictly comparable."], "in_the_perfect_crystal": [{"defect": "Ti on a site", "searched": {"PET-MAD": {"starts": 5, "forms": 1}, "r²SCAN": {"forms": 1}}, "forms": [{"form": "A", "Ti": {"neighbours_A": {"Al": [2.8, 2.8, 2.8, 2.8, 2.8, 2.8, 2.8, 2.8, 2.8, 2.8, 2.81, 2.81]}, "next_atom_beyond_those_A": 4.01, "Voronoi_volume_A3": 15.6, "from_the_nearest_Al_site_A": 0.0}, "over_the_lowest_form_eV": {"r²SCAN": 0.0}}], "lowest_form_over_the_lowest_state_of_Ti_here_eV": {"r²SCAN": 0.0, "PBEsol": 0.0, "RPBE": 0.0}}, {"defect": "Ti in place of Al, with one Al vacancy", "searched": {"PET-MAD": {"starts": 20, "forms": 5, "paths": 15}, "r²SCAN": {"forms": 4, "paths": 1}}, "forms": [{"form": "A", "Ti": {"neighbours_A": {"Al": [2.79, 2.79, 2.8, 2.8, 2.8, 2.8, 2.8, 2.8, 2.82, 2.82, 2.82, 2.82]}, "next_atom_beyond_those_A": 3.99, "Voronoi_volume_A3": 15.6, "from_the_nearest_Al_site_A": 0.03}, "emptiest_Al_site_before_it_was_emptied": {"neighbours_A": {"Al": [2.82, 2.82, 2.82, 2.82, 2.82, 2.82, 2.82, 2.82, 2.82, 2.82, 2.82, 2.82]}, "next_atom_beyond_those_A": 3.99, "Voronoi_volume_A3": 15.9}, "nearest_atom_to_that_site_now_A": 2.77, "Ti_to_that_A": 3.96, "over_the_lowest_form_eV": {"r²SCAN": 0.0}}, {"form": "B", "Ti": {"neighbours_A": {"Al": [2.79, 2.79, 2.79, 2.79, 2.79, 2.8, 2.8, 2.8, 2.8, 2.8, 2.8]}, "next_atom_beyond_those_A": 3.94, "Voronoi_volume_A3": 16.6, "from_the_nearest_Al_site_A": 0.0}, "emptiest_Al_site_before_it_was_emptied": {"neighbours_A": {"Al": [2.82, 2.82, 2.82, 2.82, 2.82, 2.82, 2.82, 2.82, 2.82, 2.82, 2.82, 2.82]}, "next_atom_beyond_those_A": 3.99, "Voronoi_volume_A3": 15.9}, "nearest_atom_to_that_site_now_A": 2.75, "Ti_to_that_A": 2.83, "over_the_lowest_form_eV": {"r²SCAN": 0.34}}], "lowest_form_over_the_lowest_state_of_Ti_here_eV": {"r²SCAN": 0.64, "PBEsol": 0.69, "RPBE": 0.57}, "main_hops": [{"hop": 1, "between_forms": ["B", "B"], "atoms_that_move_A": [["Ti", 2.83]], "Ti_at_the_top": {"neighbours_A": {"Al": [2.62, 2.62, 2.62, 2.62, 3.01, 3.01, 3.01, 3.02]}, "next_atom_beyond_those_A": 3.66, "Voronoi_volume_A3": 19.8}, "top_over_its_two_ends_eV": {"r²SCAN": [1.34, 1.34]}, "top_over_the_lowest_form_eV": {"r²SCAN": 1.68}}], "lowest_route_in_any_direction": {"hops_in_a_repeat": 4, "repeat_A": 2.83, "highest_hop": 1, "migration_barrier_eV": {"r²SCAN": 1.68, "PBEsol": 1.58, "RPBE": 1.49}}}, {"defect": "Ti as an interstitial, or on a site beside an interstitial Al atom", "not_calculated": "The learned potential put this defect's forms, and any routes that it found, over 1 eV above another's."}], "at_the_interface": [{"defect": "Ti on a site", "searched": {"PET-MAD": {"starts": 25, "forms": 9}, "r²SCAN": {"forms": 4}}, "forms": [{"form": "A", "Ti": {"height_A": -2.8, "neighbours_A": {"Al": [2.7, 2.7, 2.8, 2.82, 2.82, 2.84, 2.85, 2.86, 2.87, 2.88, 2.88, 2.94]}, "next_atom_beyond_those_A": 3.46, "Voronoi_volume_A3": 16.0, "from_the_nearest_Al_site_A": 0.18}, "over_the_lowest_form_eV": {"r²SCAN": 0.0}}], "lowest_form_over_the_lowest_state_of_Ti_here_eV": {"r²SCAN": 0.0, "PBEsol": 0.0, "RPBE": 0.0}}, {"defect": "Ti in place of Al, with one Al vacancy", "searched": {"PET-MAD": {"starts": 238, "forms": 206, "paths": 250}, "r²SCAN": {"forms": 25, "paths": 14, "further_tops_looked_at": 2}}, "forms": [{"form": "A", "Ti": {"height_A": -2.8, "neighbours_A": {"Al": [2.71, 2.72, 2.79, 2.82, 2.82, 2.83, 2.83, 2.84, 2.86, 2.87, 2.92, 2.94]}, "next_atom_beyond_those_A": 3.46, "Voronoi_volume_A3": 15.9, "from_the_nearest_Al_site_A": 0.16}, "emptiest_Al_site_before_it_was_emptied": {"height_A": -0.46, "neighbours_A": {"N": [1.94, 1.94, 1.98]}, "next_atom_beyond_those_A": 2.58, "Voronoi_volume_A3": 12.8}, "nearest_atom_to_that_site_now_A": 2.08, "Ti_to_that_A": 3.94, "over_the_lowest_form_eV": {"r²SCAN": 0.0}}, {"form": "B", "Ti": {"height_A": -2.8, "neighbours_A": {"Al": [2.7, 2.72, 2.8, 2.81, 2.82, 2.82, 2.83, 2.86, 2.86, 2.88, 2.88, 2.99]}, "next_atom_beyond_those_A": 3.45, "Voronoi_volume_A3": 16.0, "from_the_nearest_Al_site_A": 0.17}, "emptiest_Al_site_before_it_was_emptied": {"height_A": -0.52, "neighbours_A": {"N": [1.96, 1.98, 2.01]}, "next_atom_beyond_those_A": 2.7, "Voronoi_volume_A3": 12.5}, "nearest_atom_to_that_site_now_A": 2.11, "Ti_to_that_A": 4.04, "over_the_lowest_form_eV": {"r²SCAN": 0.08}}, {"form": "C", "Ti": {"height_A": -2.86, "neighbours_A": {"Al": [2.77, 2.78, 2.78, 2.78, 2.79, 2.79, 2.79, 2.81, 2.83, 2.84, 2.86]}, "next_atom_beyond_those_A": 3.78, "Voronoi_volume_A3": 16.9, "from_the_nearest_Al_site_A": 0.09}, "emptiest_Al_site_before_it_was_emptied": {"height_A": -2.87, "neighbours_A": {"Al": [2.61, 2.75, 2.78, 2.79, 2.8, 2.81, 2.82, 2.86, 2.88, 2.94, 3.05, 3.26]}, "next_atom_beyond_those_A": 3.62, "Voronoi_volume_A3": 16.3}, "nearest_atom_to_that_site_now_A": 2.53, "Ti_to_that_A": 2.75, "over_the_lowest_form_eV": {"r²SCAN": 0.96}}, {"form": "D", "Ti": {"height_A": -2.86, "neighbours_A": {"Al": [2.65, 2.75, 2.76, 2.78, 2.78, 2.84, 2.86, 2.89, 2.93, 2.94]}, "next_atom_beyond_those_A": 3.38, "Voronoi_volume_A3": 17.9, "from_the_nearest_Al_site_A": 0.29}, "emptiest_Al_site_before_it_was_emptied": {"height_A": -2.8, "neighbours_A": {"Al": [2.81, 2.81, 2.81, 2.83, 2.83, 2.83, 2.84, 2.84, 2.84, 2.85, 2.85, 2.85]}, "next_atom_beyond_those_A": 3.73, "Voronoi_volume_A3": 16.0}, "nearest_atom_to_that_site_now_A": 2.53, "Ti_to_that_A": 2.53, "over_the_lowest_form_eV": {"r²SCAN": 1.09}}], "lowest_form_over_the_lowest_state_of_Ti_here_eV": {"r²SCAN": 0.28, "PBEsol": 0.6, "RPBE": 0.27}, "main_hops": [{"hop": 1, "between_forms": ["one that isn't listed", "D"], "atoms_that_move_A": [["Al", 2.71]], "Al_at_the_top": {"height_A": -2.76, "neighbours_A": {"Al": [2.61, 2.62, 2.62, 2.64]}, "next_atom_beyond_those_A": 2.95, "Voronoi_volume_A3": 20.0}, "top_over_the_lowest_form_eV": {"r²SCAN": 1.68}}, {"hop": 2, "between_forms": ["one that isn't listed", "one that isn't listed"], "atoms_that_move_A": [["Ti", 3.01]], "Ti_at_the_top": {"height_A": -2.89, "neighbours_A": {"Al": [2.56, 2.66, 2.71, 2.79, 2.81, 2.87, 2.94, 3.02]}, "next_atom_beyond_those_A": 3.33, "Voronoi_volume_A3": 19.4}, "top_over_the_lowest_form_eV": {"r²SCAN": 1.7}}, {"hop": 3, "between_forms": ["C", "D"], "atoms_that_move_A": [["Ti", 2.47]], "Ti_at_the_top": {"height_A": -2.8, "neighbours_A": {"Al": [2.61, 2.66, 2.66, 2.66, 2.83, 2.97, 3.02, 3.05]}, "next_atom_beyond_those_A": 3.48, "Voronoi_volume_A3": 19.6}, "top_over_its_two_ends_eV": {"r²SCAN": [0.77, 0.64]}, "top_over_the_lowest_form_eV": {"r²SCAN": 1.73}}], "lowest_route_along_[-101]": {"hops_in_a_repeat": 26, "repeat_A": {"[-101]": 9.89, "[1-21]": 2.45}, "highest_hop": 3, "migration_barrier_eV": {"r²SCAN": 1.73, "PBEsol": 1.38, "RPBE": 1.52}}, "lowest_route_along_[1-21]": {"hops_in_a_repeat": 26, "repeat_A": {"[-101]": 9.89, "[1-21]": 2.45}, "highest_hop": 3, "migration_barrier_eV": {"r²SCAN": 1.73, "PBEsol": 1.38, "RPBE": 1.52}}}, {"defect": "Ti as an interstitial, or on a site beside an interstitial Al atom", "not_calculated": "The learned potential put this defect's forms, and any routes that it found, over 1 eV above another's."}], "result": {"in the perfect crystal": {"carried_in_r²SCAN_by": "Ti in place of Al, with one Al vacancy", "activation_energy_eV": {"r²SCAN": 2.32, "PBEsol": 2.27, "RPBE": 2.06}}, "along [-101]": {"carried_in_r²SCAN_by": "Ti in place of Al, with one Al vacancy", "activation_energy_eV": {"r²SCAN": 2.01, "PBEsol": 1.98, "RPBE": 1.8}}, "along [1-21]": {"carried_in_r²SCAN_by": "Ti in place of Al, with one Al vacancy", "activation_energy_eV": {"r²SCAN": 2.01, "PBEsol": 1.98, "RPBE": 1.8}}, "segregation_energy_eV_negative_if_bound": {"r²SCAN": -0.16, "PBEsol": -0.1, "RPBE": -0.1}, "easiest_top_over_the_lowest_state_in_the_perfect_crystal_eV": {"r²SCAN": 1.85, "PBEsol": 1.88, "RPBE": 1.7}, "easiest_direction_less_the_perfect_crystal_eV": {"r²SCAN": -0.31, "PBEsol": -0.29, "RPBE": -0.26}, "agreement": "The methods agree on the sign. In r²SCAN, PBEsol and RPBE the activation energy is lower along the interface. They span 0.05 eV, or 16% of the largest.", "with_the_segregation_energy_counted": {"about": "That difference plus the segregation energy is the change in the activation energy of the flux of Ti, while it's dilute and in equilibrium with the perfect crystal. A strongly bound one soon fills its sites, and then gains less.", "easiest_direction_less_the_perfect_crystal_eV": {"r²SCAN": -0.48, "PBEsol": -0.39, "RPBE": -0.36}, "agreement": "The methods agree on the sign. In r²SCAN, PBEsol and RPBE that flux has a lower activation energy along the interface. They span 0.12 eV, or 25% of the largest."}, "log10_rates": {"about": "The common logarithm of (kT/h) exp(−E/kT), per second, with that activation energy as E. The prefactor is assumed, and entropies and correlation are left out, so it may be off by a few powers of ten.", "at_100_C": {"easiest direction": {"r²SCAN": -14.3, "PBEsol": -13.9, "RPBE": -11.4, "spread": 2.9}, "perfect crystal": {"r²SCAN": -18.4, "PBEsol": -17.8, "RPBE": -14.9, "spread": 3.5}}, "at_400_C": {"easiest direction": {"r²SCAN": -1.9, "PBEsol": -1.7, "RPBE": -0.3, "spread": 1.6}, "perfect crystal": {"r²SCAN": -4.2, "PBEsol": -3.8, "RPBE": -2.3, "spread": 1.9}}}}, "structures": {"of": "Ti in place of Al, with one Al vacancy, at the interface, relaxed in r²SCAN", "cell_A": [[-12.7122, -12.2323, 0.0], [4.2374, -17.1252, 0.0], [0.0, 0.0, 21.6104]], "interface_at_z_A": 10.81, "symbols": "Ti Ti Ti Ti Ti Ti Ti Ti Ti Ti Ti Ti N N N N N N N N N N N N Ti Ti Ti Ti Ti Ti Ti Ti Ti Ti Ti Ti N N N N N N N N N N N N Ti Ti Ti Ti Ti Ti Ti Ti Ti Ti Ti Ti N N N N N N N N N N N N Al Al Al Al Al Al Al Al Al Al Al Al Al Al Al Al Al Al Al Al Al Al Al Al Al Al Al Al Al Al Al Al Al Al Al Al Al Al Al N N N N N N N N N N N N Ti Ti Ti Ti Ti Ti Ti Ti Ti Ti Ti Ti N N N N N N N N N N N N Ti Ti Ti Ti Ti Ti Ti Ti Ti Ti Ti Ti N N N N N N N N N N N N N N N N N N N N N N N N Ti Ti Ti Ti Ti Ti Ti Ti Ti Ti Ti Ti N N N N N N N N N N N N Ti Ti Ti Ti Ti Ti Ti Ti Ti Ti Ti Ti N N N N N N N N N N N N N N N N N N N N N N N N Ti Ti Ti Ti Ti Ti Ti Ti Ti Ti Ti Ti N N N N N N N N N N N N Ti Ti Ti Ti Ti Ti Ti Ti Ti Ti Ti Ti N N N N N N N N N N N N Al Al Al Al Al Al Al Al Al Al Al Al Al Al Al Al Al Al Al Al Al Al Al Al Al Al Al Al Al Al Al Al Al Al Al Al Al Al Al Al Al Al Al Al Al Al Al Al Al Al Al Al Al Al Al Al Al Al Al Al Al Al Al Al Al Al Al Al Al Al Al Al Al Al Al Al Al Al Al Al Al Al Al Al Al Al Al Al Al Al Al Al Al Al Al Al Al Al Al Al Al Al Al Al Al Al Al Al Al Al Al Al Al Al Al Al Al Al Al Al Al Al Al Al Al Al Al Al Al Al Al Al Al Al Al Al Al Al Al Al Al Al Al Al Al Al Al Al Al Al Al Al Al Al Al Al Al Al Al Al Al Al Al Al Al Al Al Al Al Al Al Al Al Al Al Al Al Al Al Al Al Al Al Al Al Al Al Al Al Al Ti", "lowest_form_A": [[-0.49, -12.23, 17.59], [-6.82, -18.34, 17.53], [-3.24, -11.44, 17.65], [-2.64, -14.3, 17.65], [0.24, -15.1, 17.53], [-6.11, -10.62, 17.59], [-5.42, -13.4, 17.65], [-1.92, -17.12, 17.65], [-8.22, -12.6, 17.65], [-7.55, -15.49, 17.53], [-4.7, -16.29, 17.59], [-11.04, -11.86, 17.65], [-2.05, -12.72, 18.86], [1.46, -16.29, 18.96], [-4.91, -11.73, 18.86], [-4.34, -14.69, 18.86], [-1.33, -15.52, 18.89], [-0.65, -18.29, 18.88], [-7.13, -13.92, 18.89], [-3.6, -17.51, 18.88], [-9.87, -13.12, 18.88], [0.7, -13.5, 18.96], [-6.4, -16.69, 18.96], [-5.66, -19.48, 18.89], [2.33, -2.45, 17.59], [-3.99, -8.55, 17.53], [-0.42, -1.65, 17.65], [0.19, -4.51, 17.65], [3.06, -5.31, 17.53], [-3.28, -0.83, 17.59], [-2.59, -3.61, 17.65], [0.9, -7.34, 17.65], [-5.39, -2.82, 17.65], [-4.72, -5.7, 17.53], [-1.88, -6.5, 17.59], [-8.22, -2.07, 17.65], [0.77, -2.93, 18.86], [4.28, -6.5, 18.96], [-2.08, -1.94, 18.86], [-1.51, -4.91, 18.86], [1.5, -5.74, 18.89], [2.17, -8.51, 18.88], [-4.31, -4.13, 18.89], [-0.78, -7.73, 18.88], [-7.04, -3.33, 18.88], [3.53, -3.72, 18.96], [-3.57, -6.9, 18.96], [-2.84, -9.69, 18.89], [5.16, 7.34, 17.59], [-1.17, 1.24, 17.53], [2.41, 8.13, 17.65], [3.01, 5.27, 17.65], [5.89, 4.47, 17.53], [-0.46, 8.96, 17.59], [0.23, 6.18, 17.65], [3.73, 2.45, 17.65], [-2.57, 6.97, 17.65], [-1.9, 4.08, 17.53], [0.95, 3.28, 17.59], [-5.39, 7.71, 17.65], [3.6, 6.85, 18.86], [7.1, 3.29, 18.96], [0.74, 7.85, 18.86], [1.31, 4.88, 18.86], [4.32, 4.05, 18.89], [5.0, 1.28, 18.88], [-1.48, 5.65, 18.89], [2.05, 2.06, 18.88], [-4.22, 6.45, 18.88], [6.35, 6.07, 18.96], [-0.74, 2.88, 18.96], [-0.01, 0.09, 18.89], [-8.0, -17.12, 20.02], [-8.74, -14.35, 19.95], [-10.59, -12.53, 20.55], [-5.23, -17.88, 19.95], [-6.02, -15.05, 19.94], [-7.86, -11.88, 20.55], [-2.73, -17.18, 20.55], [-3.58, -14.6, 20.59], [-5.2, -12.42, 20.59], [-0.16, -16.7, 19.95], [-0.9, -14.0, 19.94], [-2.51, -12.11, 20.59], [2.69, -17.43, 19.94], [-5.18, -7.34, 20.02], [-5.91, -4.56, 19.95], [-7.76, -2.74, 20.55], [-2.41, -8.09, 19.95], [-3.2, -5.26, 19.94], [-5.04, -2.09, 20.55], [0.1, -7.39, 20.55], [-0.76, -4.81, 20.59], [-2.38, -2.64, 20.59], [2.67, -6.91, 19.95], [1.92, -4.21, 19.94], [0.32, -2.33, 20.59], [5.52, -7.64, 19.94], [-2.35, 2.45, 20.02], [-3.08, 5.22, 19.95], [-4.94, 7.04, 20.55], [0.42, 1.69, 19.95], [-0.38, 4.52, 19.94], [-2.22, 7.7, 20.55], [2.92, 2.39, 20.55], [2.06, 4.97, 20.59], [0.45, 7.15, 20.59], [5.5, 2.87, 19.95], [4.75, 5.57, 19.94], [3.14, 7.46, 20.59], [8.34, 2.14, 19.94], [1.41, -16.3, 11.3], [-2.12, -12.63, 11.32], [-1.41, -15.47, 11.3], [-0.71, -18.34, 11.3], [-4.94, -11.82, 11.34], [-4.23, -14.68, 11.31], [-3.52, -17.53, 11.3], [-7.02, -13.77, 11.45], [-6.28, -16.79, 11.44], [-2.83, -9.79, 11.31], [-9.87, -13.05, 11.45], [-9.26, -15.9, 11.44], [-7.98, -17.05, 12.68], [-1.65, -11.0, 12.74], [-0.95, -13.85, 12.74], [-0.23, -16.72, 12.73], [-4.46, -10.2, 12.75], [-3.77, -13.04, 12.76], [-3.06, -15.89, 12.73], [-6.57, -12.22, 12.76], [-5.93, -15.1, 12.67], [-5.15, -17.95, 12.76], [-2.34, -18.75, 12.73], [-8.66, -14.3, 12.7], [0.23, -15.09, 13.9], [-3.29, -11.42, 13.93], [-2.59, -14.27, 13.92], [-1.88, -17.13, 13.91], [0.94, -17.94, 13.91], [-5.41, -13.45, 13.92], [-4.7, -16.3, 13.91], [-8.23, -12.63, 13.92], [-7.52, -15.48, 13.92], [-6.82, -18.35, 13.9], [-11.05, -11.82, 13.92], [-10.35, -14.67, 13.92], [-9.17, -15.91, 15.12], [-12.7, -12.24, 15.15], [-2.11, -12.64, 15.16], [-1.42, -15.5, 15.15], [1.42, -16.3, 15.12], [-4.93, -11.8, 15.18], [-4.24, -14.68, 15.17], [-0.7, -18.34, 15.16], [-7.05, -13.85, 15.15], [-6.36, -16.72, 15.12], [-3.52, -17.54, 15.17], [-9.88, -13.05, 15.17], [-0.95, -13.88, 16.39], [-4.45, -10.19, 16.4], [-3.76, -13.04, 16.42], [-3.06, -15.9, 16.4], [-0.24, -16.72, 16.39], [-6.59, -12.22, 16.4], [-5.89, -15.07, 16.39], [-2.35, -18.76, 16.42], [-8.71, -14.26, 16.39], [-8.0, -17.12, 16.36], [-5.16, -17.94, 16.39], [-11.53, -13.46, 16.4], [4.23, -6.51, 11.3], [0.72, -2.83, 11.31], [1.42, -5.7, 11.32], [2.12, -8.55, 11.3], [-2.13, -2.04, 11.32], [-1.39, -4.89, 11.32], [-0.7, -7.75, 11.3], [-4.22, -4.08, 11.3], [-3.52, -6.94, 11.3], [0.02, -0.02, 11.26], [-7.05, -3.25, 11.3], [-6.34, -6.1, 11.3], [-5.17, -7.33, 12.74], [1.18, -1.23, 12.74], [1.86, -4.06, 12.76], [2.59, -6.92, 12.74], [-1.64, -0.42, 12.74], [-0.94, -3.26, 12.75], [-0.23, -6.1, 12.74], [-3.76, -2.45, 12.73], [-3.04, -5.29, 12.74], [-2.34, -8.15, 12.74], [0.48, -8.97, 12.73], [-5.88, -4.47, 12.73], [3.06, -5.3, 13.9], [-0.46, -1.63, 13.93], [0.22, -4.48, 13.94], [0.94, -7.34, 13.92], [3.77, -8.15, 13.91], [-2.59, -3.66, 13.93], [-1.88, -6.52, 13.92], [-5.41, -2.84, 13.92], [-4.7, -5.69, 13.91], [-3.99, -8.56, 13.91], [-8.22, -2.05, 13.93], [-7.53, -4.89, 13.92], [-6.34, -6.12, 15.13], [-9.86, -2.46, 15.17], [0.7, -2.86, 15.18], [1.4, -5.71, 15.16], [4.24, -6.51, 15.14], [-2.11, -2.02, 15.16], [-1.42, -4.89, 15.16], [2.12, -8.55, 15.16], [-4.24, -4.06, 15.16], [-3.54, -6.93, 15.13], [-0.7, -7.75, 15.16], [-7.05, -3.26, 15.16], [1.87, -4.09, 16.39], [-1.63, -0.41, 16.39], [-0.95, -3.26, 16.43], [-0.24, -6.12, 16.4], [2.58, -6.94, 16.39], [-3.76, -2.43, 16.4], [-3.06, -5.28, 16.4], [0.47, -8.97, 16.42], [-5.88, -4.47, 16.39], [-5.18, -7.33, 16.36], [-2.34, -8.16, 16.39], [-8.7, -3.67, 16.4], [7.05, 3.27, 11.31], [3.54, 6.95, 11.32], [4.25, 4.1, 11.3], [4.94, 1.23, 11.31], [0.7, 7.75, 11.32], [1.43, 4.89, 11.32], [2.13, 2.02, 11.28], [-1.39, 5.7, 11.3], [-0.69, 2.84, 11.3], [2.82, 9.78, 11.31], [-4.23, 6.53, 11.3], [-3.52, 3.69, 11.3], [-2.34, 2.45, 12.74], [4.0, 8.56, 12.74], [4.7, 5.72, 12.74], [5.42, 2.86, 12.74], [1.19, 9.38, 12.75], [1.89, 6.52, 12.75], [2.6, 3.68, 12.73], [-0.93, 7.33, 12.73], [-0.21, 4.5, 12.74], [0.49, 1.63, 12.73], [3.32, 0.82, 12.75], [-3.06, 5.31, 12.73], [5.88, 4.49, 13.91], [2.36, 8.15, 13.93], [3.06, 5.3, 13.93], [3.77, 2.45, 13.92], [6.6, 1.65, 13.93], [0.24, 6.12, 13.92], [0.95, 3.26, 13.91], [-2.59, 6.94, 13.91], [-1.88, 4.09, 13.9], [-1.16, 1.22, 13.9], [-5.4, 7.75, 13.92], [-4.7, 4.9, 13.92], [-3.52, 3.66, 15.13], [-7.05, 7.34, 15.15], [3.54, 6.93, 15.16], [4.23, 4.08, 15.15], [7.07, 3.28, 15.13], [0.71, 7.76, 15.16], [1.41, 4.89, 15.16], [4.95, 1.24, 15.18], [-1.41, 5.72, 15.15], [-0.71, 2.85, 15.12], [2.12, 2.04, 15.16], [-4.23, 6.52, 15.16], [4.7, 5.7, 16.39], [1.2, 9.38, 16.39], [1.89, 6.53, 16.42], [2.58, 3.67, 16.4], [5.41, 2.86, 16.4], [-0.94, 7.35, 16.4], [-0.24, 4.51, 16.39], [3.3, 0.82, 16.42], [-3.06, 5.32, 16.39], [-2.35, 2.45, 16.36], [0.48, 1.63, 16.39], [-5.87, 6.12, 16.4], [-6.65, -18.0, 0.75], [-7.93, -15.48, 0.75], [-9.31, -13.08, 1.14], [-3.88, -18.02, 1.1], [-5.19, -15.53, 0.93], [-6.61, -13.06, 1.1], [-0.98, -17.8, 1.1], [-2.36, -15.48, 1.1], [-3.78, -13.04, 1.2], [-5.25, -10.57, 0.93], [0.42, -15.41, 0.75], [-0.91, -13.0, 0.93], [-2.38, -10.59, 1.1], [-10.84, -13.89, 3.36], [-5.22, -18.74, 3.35], [-6.63, -16.31, 3.22], [-8.03, -13.89, 3.39], [-2.38, -18.75, 3.36], [-3.81, -16.3, 3.33], [-5.21, -13.88, 3.38], [-6.61, -11.41, 3.34], [-0.94, -16.29, 3.36], [-2.35, -13.85, 3.37], [-3.8, -11.39, 3.38], [1.86, -16.28, 3.2], [0.46, -13.86, 3.22], [-9.45, -14.68, 5.68], [-10.84, -12.25, 5.65], [-5.2, -17.1, 5.61], [-6.62, -14.69, 5.63], [-8.07, -12.27, 5.68], [-2.38, -17.13, 5.63], [-3.79, -14.68, 5.66], [-5.23, -12.26, 5.7], [0.47, -17.14, 5.61], [-0.96, -14.68, 5.63], [-2.39, -12.24, 5.67], [3.27, -17.13, 5.61], [-8.03, -17.09, 5.57], [-8.07, -15.43, 7.99], [-3.81, -17.93, 7.92], [-5.29, -15.42, 7.92], [-6.7, -13.0, 7.99], [-0.95, -17.94, 7.91], [-2.44, -15.56, 7.95], [-3.8, -13.05, 8.02], [-5.1, -10.58, 7.94], [0.49, -15.55, 7.84], [-0.98, -13.18, 7.94], [-2.28, -10.63, 7.95], [-6.6, -17.83, 7.88], [-8.2, -12.72, 10.35], [-4.77, -16.33, 10.34], [-5.44, -13.49, 10.35], [-6.13, -10.62, 10.34], [-1.91, -17.09, 10.29], [-2.61, -14.23, 10.29], [-3.33, -11.45, 10.3], [3.06, -15.94, 10.33], [0.22, -15.04, 10.34], [-10.23, -14.65, 10.35], [-10.99, -11.9, 10.29], [-3.82, -8.22, 0.76], [-5.11, -5.7, 0.75], [-6.48, -3.28, 1.11], [-1.05, -8.24, 1.1], [-2.36, -5.75, 0.92], [-3.78, -3.26, 1.09], [1.84, -8.02, 1.11], [0.47, -5.69, 1.1], [-0.95, -3.26, 1.2], [-2.42, -0.79, 0.92], [3.25, -5.62, 0.76], [1.92, -3.22, 0.93], [0.46, -0.81, 1.1], [-8.02, -4.09, 3.33], [-2.4, -8.96, 3.35], [-3.81, -6.53, 3.21], [-5.2, -4.1, 3.35], [0.45, -8.96, 3.36], [-0.98, -6.52, 3.32], [-2.4, -4.11, 3.36], [-3.78, -1.62, 3.32], [1.89, -6.49, 3.36], [0.47, -4.08, 3.36], [-0.99, -1.61, 3.35], [4.69, -6.49, 3.23], [3.29, -4.07, 3.23], [-6.64, -4.91, 5.61], [-8.03, -2.45, 5.64], [-2.38, -7.33, 5.61], [-3.8, -4.9, 5.62], [-5.2, -2.45, 5.63], [0.46, -7.33, 5.64], [-0.98, -4.9, 5.66], [-2.39, -2.46, 5.65], [3.3, -7.33, 5.62], [1.86, -4.88, 5.64], [0.42, -2.48, 5.63], [6.11, -7.31, 5.64], [-5.21, -7.36, 5.55], [-5.28, -5.74, 7.84], [-6.61, -3.3, 7.91], [-0.99, -8.14, 7.92], [-2.5, -5.63, 7.95], [-3.8, -3.16, 7.95], [1.89, -8.11, 7.92], [0.37, -5.76, 7.96], [-0.96, -3.27, 8.0], [-2.26, -0.76, 7.93], [3.31, -5.72, 7.86], [1.84, -3.35, 7.94], [0.47, -0.86, 7.89], [-3.78, -8.12, 7.84], [-4.65, -5.71, 10.34], [-5.38, -2.84, 10.28], [-1.85, -6.53, 10.31], [-2.55, -3.69, 10.29], [-3.32, -0.82, 10.31], [0.93, -7.3, 10.29], [0.25, -4.44, 10.3], [-0.5, -1.67, 10.3], [5.88, -6.07, 10.4], [3.07, -5.2, 10.39], [-7.52, -4.87, 10.31], [-8.26, -2.06, 10.3], [-0.99, 1.57, 0.75], [-2.28, 4.09, 0.75], [-3.66, 6.5, 1.11], [1.79, 1.54, 1.1], [0.47, 4.03, 0.92], [-0.95, 6.52, 1.1], [4.66, 1.75, 1.11], [3.3, 4.1, 1.1], [1.87, 6.54, 1.2], [0.41, 9.01, 0.92], [6.07, 4.16, 0.75], [4.74, 6.57, 0.93], [3.27, 8.98, 1.09], [-5.2, 5.7, 3.33], [0.43, 0.83, 3.35], [-0.98, 3.26, 3.21], [-2.37, 5.69, 3.36], [3.27, 0.82, 3.38], [1.84, 3.28, 3.32], [0.44, 5.7, 3.37], [-0.94, 8.18, 3.34], [4.71, 3.28, 3.36], [3.3, 5.72, 3.37], [1.85, 8.19, 3.38], [7.51, 3.27, 3.22], [6.11, 5.7, 3.22], [-3.81, 4.89, 5.6], [-5.2, 7.34, 5.64], [0.45, 2.47, 5.6], [-0.97, 4.9, 5.63], [-2.37, 7.35, 5.64], [3.26, 2.46, 5.62], [1.85, 4.91, 5.66], [0.46, 7.35, 5.67], [6.09, 2.4, 5.62], [4.68, 4.89, 5.62], [3.27, 7.34, 5.67], [8.91, 2.43, 5.63], [-2.37, 2.44, 5.53], [-2.44, 4.07, 7.84], [-3.78, 6.51, 7.91], [1.81, 1.64, 7.88], [0.32, 4.18, 7.94], [-0.98, 6.64, 7.95], [4.64, 1.59, 7.91], [3.18, 3.99, 7.96], [1.86, 6.53, 8.01], [0.59, 9.05, 7.94], [6.11, 3.99, 7.84], [4.66, 6.36, 7.95], [3.38, 8.94, 7.95], [-0.95, 1.69, 7.82], [-1.83, 4.07, 10.33], [-2.55, 6.95, 10.28], [0.97, 3.25, 10.3], [0.28, 6.1, 10.29], [-0.48, 8.98, 10.31], [3.77, 2.47, 10.3], [3.06, 5.35, 10.29], [2.32, 8.14, 10.3], [8.7, 3.64, 10.35], [5.88, 4.53, 10.34], [-4.7, 4.92, 10.31], [-5.43, 7.72, 10.29], [-9.54, -13.06, 8.01]], "top_of_the_easiest_route_A": [[-0.49, -12.23, 17.59], [-6.82, -18.34, 17.53], [-3.24, -11.44, 17.65], [-2.64, -14.3, 17.65], [0.24, -15.1, 17.53], [-6.11, -10.62, 17.59], [-5.42, -13.4, 17.65], [-1.92, -17.12, 17.65], [-8.22, -12.6, 17.65], [-7.55, -15.49, 17.53], [-4.7, -16.29, 17.59], [-11.04, -11.86, 17.65], [-2.05, -12.72, 18.86], [1.46, -16.29, 18.96], [-4.91, -11.73, 18.86], [-4.34, -14.69, 18.86], [-1.33, -15.52, 18.89], [-0.65, -18.29, 18.88], [-7.13, -13.92, 18.89], [-3.6, -17.51, 18.88], [-9.87, -13.12, 18.88], [0.7, -13.5, 18.96], [-6.4, -16.69, 18.96], [-5.66, -19.48, 18.89], [2.33, -2.45, 17.59], [-3.99, -8.55, 17.53], [-0.42, -1.65, 17.65], [0.19, -4.51, 17.65], [3.06, -5.31, 17.53], [-3.28, -0.83, 17.59], [-2.59, -3.61, 17.65], [0.9, -7.34, 17.65], [-5.39, -2.82, 17.65], [-4.72, -5.7, 17.53], [-1.88, -6.5, 17.59], [-8.22, -2.07, 17.65], [0.77, -2.93, 18.86], [4.28, -6.5, 18.96], [-2.08, -1.94, 18.86], [-1.51, -4.91, 18.86], [1.5, -5.74, 18.89], [2.17, -8.51, 18.88], [-4.31, -4.13, 18.89], [-0.78, -7.73, 18.88], [-7.04, -3.33, 18.88], [3.53, -3.72, 18.96], [-3.57, -6.9, 18.96], [-2.84, -9.69, 18.89], [5.16, 7.34, 17.59], [-1.17, 1.24, 17.53], [2.41, 8.13, 17.65], [3.01, 5.27, 17.65], [5.89, 4.47, 17.53], [-0.46, 8.96, 17.59], [0.23, 6.18, 17.65], [3.73, 2.45, 17.65], [-2.57, 6.97, 17.65], [-1.9, 4.08, 17.53], [0.95, 3.28, 17.59], [-5.39, 7.71, 17.65], [3.6, 6.85, 18.86], [7.1, 3.29, 18.96], [0.74, 7.85, 18.86], [1.31, 4.88, 18.86], [4.32, 4.05, 18.89], [5.0, 1.28, 18.88], [-1.48, 5.65, 18.89], [2.05, 2.06, 18.88], [-4.22, 6.45, 18.88], [6.35, 6.07, 18.96], [-0.74, 2.88, 18.96], [-0.01, 0.09, 18.89], [-8.0, -17.12, 20.02], [-8.74, -14.35, 19.95], [-10.59, -12.53, 20.55], [-5.23, -17.88, 19.95], [-6.02, -15.05, 19.94], [-7.86, -11.88, 20.55], [-2.73, -17.18, 20.55], [-3.58, -14.6, 20.59], [-5.2, -12.42, 20.59], [-0.16, -16.7, 19.95], [-0.9, -14.0, 19.94], [-2.51, -12.11, 20.59], [2.69, -17.43, 19.94], [-5.18, -7.34, 20.02], [-5.91, -4.56, 19.95], [-7.76, -2.74, 20.55], [-2.41, -8.09, 19.95], [-3.2, -5.26, 19.94], [-5.04, -2.09, 20.55], [0.1, -7.39, 20.55], [-0.76, -4.81, 20.59], [-2.38, -2.64, 20.59], [2.67, -6.91, 19.95], [1.92, -4.21, 19.94], [0.32, -2.33, 20.59], [5.52, -7.64, 19.94], [-2.35, 2.45, 20.02], [-3.08, 5.22, 19.95], [-4.94, 7.04, 20.55], [0.42, 1.69, 19.95], [-0.38, 4.52, 19.94], [-2.22, 7.7, 20.55], [2.92, 2.39, 20.55], [2.06, 4.97, 20.59], [0.45, 7.15, 20.59], [5.5, 2.87, 19.95], [4.75, 5.57, 19.94], [3.14, 7.46, 20.59], [8.34, 2.14, 19.94], [1.38, -16.3, 11.3], [-2.14, -12.62, 11.31], [-1.45, -15.47, 11.24], [-0.72, -18.34, 11.3], [-4.97, -11.82, 11.34], [-4.24, -14.68, 11.45], [-3.56, -17.51, 11.26], [-7.07, -13.84, 11.33], [-6.36, -16.7, 11.29], [-2.85, -9.79, 11.3], [-9.9, -13.03, 11.32], [-9.19, -15.87, 11.32], [-8.01, -17.12, 12.75], [-1.67, -11.0, 12.73], [-0.97, -13.85, 12.73], [-0.25, -16.72, 12.72], [-4.47, -10.2, 12.75], [-3.77, -13.04, 12.76], [-3.07, -15.89, 12.72], [-6.6, -12.22, 12.75], [-5.88, -15.08, 12.76], [-5.17, -17.92, 12.72], [-2.36, -18.75, 12.72], [-8.72, -14.25, 12.75], [0.22, -15.08, 13.9], [-3.3, -11.41, 13.93], [-2.6, -14.27, 13.93], [-1.89, -17.12, 13.91], [0.93, -17.93, 13.91], [-5.42, -13.44, 13.94], [-4.71, -16.3, 13.92], [-8.25, -12.62, 13.92], [-7.54, -15.48, 13.92], [-6.82, -18.35, 13.9], [-11.07, -11.82, 13.92], [-10.37, -14.67, 13.93], [-9.18, -15.9, 15.13], [-12.71, -12.23, 15.15], [-2.11, -12.64, 15.17], [-1.42, -15.5, 15.15], [1.41, -16.29, 15.13], [-4.94, -11.81, 15.17], [-4.24, -14.68, 15.16], [-0.71, -18.34, 15.16], [-7.07, -13.84, 15.16], [-6.37, -16.72, 15.13], [-3.54, -17.53, 15.16], [-9.89, -13.04, 15.16], [-0.96, -13.88, 16.39], [-4.45, -10.19, 16.4], [-3.77, -13.04, 16.42], [-3.07, -15.9, 16.4], [-0.25, -16.72, 16.39], [-6.59, -12.22, 16.4], [-5.89, -15.06, 16.4], [-2.36, -18.75, 16.42], [-8.71, -14.25, 16.39], [-8.01, -17.12, 16.36], [-5.17, -17.94, 16.39], [-11.53, -13.45, 16.4], [4.21, -6.51, 11.3], [0.7, -2.83, 11.33], [1.41, -5.69, 11.3], [2.11, -8.56, 11.3], [-2.13, -2.04, 11.32], [-1.4, -4.9, 11.32], [-0.71, -7.75, 11.3], [-4.23, -4.08, 11.3], [-3.53, -6.94, 11.3], [-0.02, 0.0, 11.31], [-7.07, -3.24, 11.3], [-6.36, -6.09, 11.3], [-5.18, -7.33, 12.74], [1.16, -1.21, 12.74], [1.87, -4.06, 12.75], [2.58, -6.93, 12.73], [-1.66, -0.41, 12.74], [-0.94, -3.25, 12.75], [-0.23, -6.1, 12.74], [-3.77, -2.45, 12.73], [-3.05, -5.28, 12.74], [-2.35, -8.15, 12.74], [0.46, -8.96, 12.73], [-5.89, -4.46, 12.74], [3.04, -5.3, 13.91], [-0.48, -1.63, 13.93], [0.23, -4.48, 13.93], [0.93, -7.34, 13.91], [3.76, -8.15, 13.92], [-2.59, -3.66, 13.93], [-1.88, -6.52, 13.92], [-5.42, -2.84, 13.91], [-4.71, -5.69, 13.91], [-4.0, -8.56, 13.91], [-8.24, -2.03, 13.91], [-7.54, -4.88, 13.92], [-6.35, -6.12, 15.13], [-9.88, -2.44, 15.15], [0.71, -2.85, 15.17], [1.4, -5.71, 15.15], [4.24, -6.51, 15.13], [-2.12, -2.03, 15.16], [-1.42, -4.89, 15.16], [2.12, -8.55, 15.16], [-4.24, -4.06, 15.15], [-3.54, -6.93, 15.13], [-0.71, -7.74, 15.16], [-7.06, -3.26, 15.16], [1.87, -4.09, 16.39], [-1.63, -0.41, 16.39], [-0.94, -3.26, 16.42], [-0.24, -6.12, 16.4], [2.58, -6.94, 16.39], [-3.77, -2.43, 16.4], [-3.07, -5.28, 16.39], [0.47, -8.97, 16.42], [-5.89, -4.47, 16.39], [-5.18, -7.33, 16.36], [-2.34, -8.15, 16.39], [-8.7, -3.67, 16.4], [7.04, 3.28, 11.3], [3.53, 6.96, 11.32], [4.23, 4.1, 11.31], [4.92, 1.25, 11.32], [0.69, 7.75, 11.32], [1.42, 4.89, 11.32], [2.11, 2.04, 11.31], [-1.4, 5.71, 11.3], [-0.71, 2.85, 11.3], [2.8, 9.8, 11.3], [-4.24, 6.53, 11.29], [-3.54, 3.69, 11.29], [-2.36, 2.46, 12.74], [3.99, 8.58, 12.73], [4.7, 5.73, 12.74], [5.4, 2.86, 12.74], [1.18, 9.38, 12.74], [1.88, 6.54, 12.75], [2.59, 3.69, 12.74], [-0.94, 7.34, 12.73], [-0.23, 4.5, 12.74], [0.47, 1.64, 12.74], [3.28, 0.83, 12.74], [-3.07, 5.32, 12.73], [5.87, 4.49, 13.91], [2.35, 8.16, 13.93], [3.05, 5.31, 13.93], [3.76, 2.45, 13.92], [6.59, 1.64, 13.92], [0.24, 6.13, 13.93], [0.94, 3.27, 13.92], [-2.6, 6.94, 13.91], [-1.89, 4.1, 13.9], [-1.18, 1.22, 13.91], [-5.41, 7.75, 13.92], [-4.72, 4.9, 13.91], [-3.53, 3.66, 15.12], [-7.05, 7.34, 15.15], [3.53, 6.94, 15.16], [4.23, 4.08, 15.15], [7.06, 3.28, 15.13], [0.7, 7.76, 15.16], [1.4, 4.9, 15.16], [4.94, 1.24, 15.17], [-1.42, 5.72, 15.15], [-0.72, 2.86, 15.13], [2.11, 2.04, 15.17], [-4.24, 6.53, 15.16], [4.7, 5.7, 16.39], [1.2, 9.38, 16.39], [1.88, 6.53, 16.42], [2.58, 3.67, 16.4], [5.4, 2.85, 16.39], [-0.94, 7.35, 16.4], [-0.24, 4.51, 16.39], [3.29, 0.82, 16.42], [-3.06, 5.32, 16.39], [-2.36, 2.45, 16.36], [0.48, 1.63, 16.39], [-5.88, 6.12, 16.4], [-6.59, -18.02, 0.75], [-7.87, -15.5, 0.75], [-9.24, -13.1, 1.11], [-3.82, -18.06, 1.1], [-5.13, -15.57, 0.93], [-6.54, -13.08, 1.11], [-0.92, -17.83, 1.09], [-2.3, -15.48, 1.07], [-3.73, -13.06, 1.21], [-5.18, -10.6, 0.94], [0.48, -15.43, 0.75], [-0.84, -13.01, 0.91], [-2.32, -10.62, 1.12], [-10.74, -13.91, 3.35], [-5.12, -18.78, 3.37], [-6.51, -16.34, 3.25], [-7.9, -13.92, 3.39], [-2.27, -18.81, 3.34], [-3.7, -16.36, 3.3], [-5.12, -13.92, 3.38], [-6.5, -11.44, 3.35], [-0.82, -16.32, 3.31], [-2.23, -13.88, 3.34], [-3.71, -11.45, 3.42], [1.98, -16.32, 3.21], [0.58, -13.89, 3.19], [-9.29, -14.74, 5.64], [-10.72, -12.28, 5.65], [-5.02, -17.15, 5.63], [-6.37, -14.72, 5.74], [-7.92, -12.27, 5.64], [-2.19, -17.23, 5.58], [-3.56, -14.79, 5.54], [-5.04, -12.36, 5.76], [0.62, -17.2, 5.59], [-0.77, -14.74, 5.57], [-2.28, -12.33, 5.73], [3.41, -17.17, 5.64], [-7.84, -17.14, 5.58], [-7.81, -15.51, 7.86], [-9.35, -13.15, 7.93], [-3.62, -17.97, 7.89], [-6.66, -12.9, 8.02], [-0.79, -17.99, 7.92], [-2.19, -15.68, 7.84], [-4.89, -10.74, 8.0], [0.62, -15.58, 7.83], [-0.98, -13.26, 7.94], [-2.14, -10.72, 7.98], [-6.31, -17.86, 7.87], [-7.52, -15.47, 10.38], [-8.23, -12.6, 10.32], [-4.73, -16.24, 10.2], [-5.38, -13.47, 10.36], [-6.16, -10.59, 10.31], [-1.92, -17.12, 10.28], [-2.68, -14.21, 10.25], [-3.36, -11.45, 10.27], [3.02, -15.93, 10.34], [0.2, -15.03, 10.32], [-10.37, -14.64, 10.32], [-11.09, -11.85, 10.29], [-3.77, -8.24, 0.76], [-5.05, -5.73, 0.75], [-6.42, -3.32, 1.08], [-0.98, -8.26, 1.12], [-2.3, -5.79, 0.92], [-3.72, -3.29, 1.1], [1.9, -8.03, 1.1], [0.53, -5.7, 1.09], [-0.9, -3.28, 1.2], [-2.34, -0.81, 0.93], [3.31, -5.64, 0.76], [1.97, -3.24, 0.92], [0.52, -0.83, 1.12], [-7.92, -4.13, 3.33], [-2.31, -9.0, 3.38], [-3.71, -6.58, 3.22], [-5.1, -4.15, 3.34], [0.55, -8.99, 3.37], [-0.88, -6.54, 3.33], [-2.29, -4.14, 3.37], [-3.67, -1.66, 3.32], [1.99, -6.51, 3.36], [0.58, -4.1, 3.37], [-0.87, -1.64, 3.38], [4.8, -6.52, 3.23], [3.41, -4.1, 3.23], [-6.51, -4.97, 5.6], [-7.89, -2.52, 5.62], [-2.25, -7.37, 5.62], [-3.68, -4.96, 5.61], [-5.07, -2.51, 5.62], [0.58, -7.37, 5.64], [-0.84, -4.93, 5.65], [-2.25, -2.5, 5.67], [3.43, -7.36, 5.62], [2.01, -4.93, 5.63], [0.57, -2.5, 5.67], [6.25, -7.37, 5.66], [-5.08, -7.42, 5.55], [-5.13, -5.8, 7.82], [-6.47, -3.37, 7.9], [-0.83, -8.2, 7.92], [-2.36, -5.68, 7.92], [-3.69, -3.24, 7.93], [2.02, -8.13, 7.92], [0.5, -5.79, 7.95], [-0.86, -3.3, 8.01], [-2.13, -0.8, 7.95], [3.52, -5.76, 7.86], [2.0, -3.45, 7.95], [0.66, -0.9, 7.97], [-3.6, -8.18, 7.85], [-4.68, -5.7, 10.35], [-5.38, -2.84, 10.28], [-1.87, -6.54, 10.32], [-2.54, -3.68, 10.3], [-3.31, -0.82, 10.31], [0.92, -7.32, 10.28], [0.23, -4.44, 10.29], [-0.51, -1.64, 10.29], [5.85, -6.13, 10.33], [3.03, -5.24, 10.34], [-7.54, -4.85, 10.31], [-8.27, -2.05, 10.28], [-0.93, 1.55, 0.75], [-2.22, 4.07, 0.74], [-3.6, 6.49, 1.1], [1.85, 1.53, 1.12], [0.52, 4.0, 0.92], [-0.9, 6.51, 1.11], [4.73, 1.74, 1.12], [3.35, 4.08, 1.09], [1.92, 6.51, 1.21], [0.48, 8.99, 0.93], [6.13, 4.13, 0.75], [4.79, 6.54, 0.92], [3.33, 8.96, 1.11], [-5.1, 5.67, 3.35], [0.53, 0.8, 3.37], [-0.88, 3.24, 3.22], [-2.28, 5.67, 3.36], [3.38, 0.79, 3.37], [1.94, 3.25, 3.33], [0.52, 5.67, 3.38], [-0.86, 8.16, 3.34], [4.8, 3.25, 3.37], [3.4, 5.68, 3.37], [1.94, 8.16, 3.39], [7.61, 3.22, 3.24], [6.21, 5.65, 3.22], [-3.69, 4.85, 5.6], [-5.08, 7.3, 5.64], [0.58, 2.43, 5.62], [-0.87, 4.87, 5.62], [-2.25, 7.33, 5.64], [3.4, 2.41, 5.64], [1.96, 4.87, 5.66], [0.57, 7.32, 5.68], [6.25, 2.35, 5.64], [4.81, 4.83, 5.64], [3.39, 7.28, 5.67], [9.05, 2.37, 5.68], [-2.24, 2.4, 5.54], [-2.35, 4.03, 7.82], [-3.65, 6.46, 7.9], [1.98, 1.6, 7.92], [0.43, 4.15, 7.93], [-0.88, 6.62, 7.95], [4.8, 1.66, 7.93], [3.28, 4.0, 7.95], [1.96, 6.51, 8.01], [0.74, 9.04, 7.97], [6.3, 3.95, 7.86], [4.79, 6.31, 7.95], [3.52, 8.88, 7.97], [-0.78, 1.66, 7.85], [-1.86, 4.08, 10.34], [-2.56, 6.94, 10.29], [0.95, 3.25, 10.31], [0.28, 6.11, 10.3], [-0.49, 8.97, 10.3], [3.73, 2.48, 10.29], [3.06, 5.35, 10.29], [2.32, 8.15, 10.29], [8.67, 3.64, 10.35], [5.85, 4.54, 10.33], [-4.73, 4.92, 10.29], [-5.44, 7.72, 10.3], [-4.39, -14.2, 8.0]]}, "run_times": ["search for forms and paths on the learned potential PET-MAD, 8 runs (107 to 483 atoms): 2 to 4,592 s each on 8 vCPUs (AMD EPYC, AMD EPYC 9755, Intel Xeon).", "search for forms and paths on the learned potential PET-MAD, 2 runs (482 to 484 atoms): 2,519 to 7,132 s each on 60 vCPUs (AMD EPYC).", "force constants on the learned potential PET-MAD, from which DFT's optimiser starts, 16 runs (482 to 483 atoms): 81 to 324 s each on 32 vCPUs (AMD EPYC 9755, Intel Xeon 6975P-C).", "r²SCAN relaxations of forms, paths and saddles in the DFT code, 18 runs (482 to 483 atoms): 34 to 178 s each on one H100.", "search for forms and paths on the learned potential PET-MAD, 7 runs (482 to 483 atoms): 1 to 175 s each on 32 vCPUs (AMD EPYC 9755, Intel Xeon 6975P-C).", "r²SCAN single point, with a search for lower electronic states, in the DFT code, 15 runs (107 to 483 atoms): 18 to 155 s each on one H100.", "PBEsol stresses of the perfect crystal, for its lattice, in the DFT code (1 atoms): 4 s on 16 vCPUs (AMD EPYC).", "PBEsol single point, with a search for lower electronic states, in the DFT code, 8 runs (107 to 483 atoms): 15 to 95 s each on one H100.", "RPBE stresses of the perfect crystal, for its lattice, in the DFT code (1 atoms): 4 s on 16 vCPUs (AMD EPYC).", "RPBE single point, with a search for lower electronic states, in the DFT code, 8 runs (107 to 483 atoms): 14 to 83 s each on one H100.", "r²SCAN relaxations of forms, paths and saddles in the DFT code, 5 runs (107 to 108 atoms): 109 to 371 s each on 8 vCPUs (AMD EPYC, Intel Xeon).", "r²SCAN single point, with a search for lower electronic states, in the DFT code (108 atoms): 139 s on 16 vCPUs (Intel Xeon).", "r²SCAN single point, with a search for lower electronic states, in the DFT code, 2 runs (108 atoms): 119 to 138 s each on 8 vCPUs (AMD EPYC).", "PBEsol single point, with a search for lower electronic states, in the DFT code (108 atoms): 62 s on 8 vCPUs (AMD EPYC).", "RPBE single point, with a search for lower electronic states, in the DFT code (108 atoms): 65 s on 8 vCPUs (AMD EPYC).", "r²SCAN relaxation, 2 runs (108 to 256 atoms): 21 to 147 s each on 8 vCPUs (AMD EPYC, Intel Xeon)."]}